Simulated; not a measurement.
{"formula": "Hf2NbCo2", "space_group": "Immm", "property": "Bader charges", "method": {"name": "r²SCAN, with Bader's analysis of the density", "program": "our DFT code", "known_error": "In our tests on over 100 crystals, our DFT code's and VASP's mean charges of an element differed by 0.01 e in the median, and by about 0.3 e at most, in perchlorates, where our DFT code's match a calculation with all the electrons."}, "notes": ["A Bader charge is not an oxidation state: in a salt it's usually smaller, and in an alloy it also counts how the atoms share the space.", "Our own script averages the atoms' charges, and gives any maximum of the density on a bond between two like atoms of a non-metal or metalloid to those atoms.", "Electrons between the atoms, as in an electride, count as an atom's unless the density has a maximum there.", "The values leave out spin–orbit coupling.", "The remaining notes are on the crystal's structure and ground state.", "r²SCAN puts the magnetic metals Cr, Fe and Co too low in energy beside many of their compounds, so one that has been made can seem unstable, most of all where that element is among its competing phases."], "values": {"mean_charges_e": {"Hf": 1.38, "Nb": 0.26, "Co": -1.52}, "mean_basin_volumes_Å3": {"Hf": 15.1, "Nb": 17.3, "Co": 17.4}}, "structure": {"cell": {"a": 3.813, "b": 5.295, "c": 8.139}, "sites": [["Hf", "4i", 0, 0, 0.2991], ["Nb", "2b", 0, 0.5, 0.5], ["Co", "4g", 0, 0.2709, 0]], "relaxed_in": "r²SCAN", "starting_structure": "a calculated one from the Alexandria database"}, "ground_state": {"method": "r²SCAN", "program": "our DFT code", "energy_above_hull_meV_per_atom": 165, "magnetic_order": "none"}, "run_times": {"this_property": ["Our DFT code, r²SCAN single point with Bader charges (5 atoms, 1,080 k-points): 49 s on 4 vCPUs (Intel Xeon)."]}}